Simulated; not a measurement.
{"series": "Ions by the loss of Br from SiFClₙBr, in the gas", "what_changes": "the number of Cl ligands, n", "about": "These values are gathered from the members' own records, and the series may have further members that aren't given here. A pair of members is compared in the methods that have both. The methods disagree on it if two put it in opposite orders, each by more than any stated margin, and it's otherwise too close to tell if one is within that margin. Signs are counted likewise. A percentage is null where the mean size is within the margin. Agreement between methods doesn't show that they're right.", "quantities": [{"quantity": "the threshold at 0 K of dissociative attachment, with the electron on what is lost, in eV", "methods_and_checks": ["A threshold is the least energy that an electron has to bring for the parts at rest, with no barrier or resonance calculated, and a negative one means that the step gives out energy. Single points in PySCF, in a triple-zeta basis with diffuse functions (quadruple zeta for CCSD(T)), on ωB97X-D3(BJ) structures, with a shared spin–orbit shift and, unless the value is vertical, zero-point energy. A member may never have been made. Each ion has the lowest form that any start reached. Other isomers weren't searched for, and may lie lower. Thresholds of attachment aren't checked against measurements."], "members": [{"member": "e⁻ + SiFBr → SiF + Br⁻", "ωB97M-V": 0.7, "PBE0-D3(BJ)": 0.65, "r²SCAN-D4": 0.65, "B2GP-PLYP-D3(BJ)": 0.63, "CCSD(T)": 0.61}, {"member": "e⁻ + SiFClBr → SiFCl + Br⁻", "ωB97M-V": -1.4, "PBE0-D3(BJ)": -1.02, "r²SCAN-D4": -0.92, "B2GP-PLYP-D3(BJ)": -1.17, "CCSD(T)": -1.29}, {"member": "e⁻ + SiFCl2Br → SiFCl2 + Br⁻", "ωB97M-V": 0.8, "PBE0-D3(BJ)": 0.69, "r²SCAN-D4": 0.62, "B2GP-PLYP-D3(BJ)": 0.75, "CCSD(T)": 0.78}], "agreement": {"margin": 0.05, "all methods": {"on_each_member's_sign": {"agree": 3, "disagree": 0}, "on_each_pair's_order": {"agree": 2, "disagree": 0, "too_close_to_tell": 1}}, "PBE0-D3(BJ) against ωB97M-V": {"on_each_member's_sign": {"agree": 3, "disagree": 0}, "on_each_pair's_order": {"agree": 2, "disagree": 0, "too_close_to_tell": 1}, "mean_difference": 0.0733, "mean_absolute_difference_as_percent_of_the_mean_size": 18.6, "mean_absolute_difference_in_changes_between_members_as_percent_of_their_mean_size": 22.3}, "r²SCAN-D4 against ωB97M-V": {"on_each_member's_sign": {"agree": 3, "disagree": 0}, "on_each_pair's_order": {"agree": 2, "disagree": 0, "too_close_to_tell": 1}, "mean_difference": 0.0833, "mean_absolute_difference_as_percent_of_the_mean_size": 24.5, "mean_absolute_difference_in_changes_between_members_as_percent_of_their_mean_size": 30.0}, "B2GP-PLYP-D3(BJ) against ωB97M-V": {"on_each_member's_sign": {"agree": 3, "disagree": 0}, "on_each_pair's_order": {"agree": 3, "disagree": 0}, "mean_difference": 0.0367, "mean_absolute_difference_as_percent_of_the_mean_size": 12.1, "mean_absolute_difference_in_changes_between_members_as_percent_of_their_mean_size": 13.6}, "CCSD(T) against ωB97M-V": {"on_each_member's_sign": {"agree": 3, "disagree": 0}, "on_each_pair's_order": {"agree": 3, "disagree": 0}, "mean_difference": 0.0, "mean_absolute_difference_as_percent_of_the_mean_size": 7.6, "mean_absolute_difference_in_changes_between_members_as_percent_of_their_mean_size": 9.1}}}, {"quantity": "the threshold at 0 K of dissociative ionisation, in eV", "methods_and_checks": ["A threshold is the least energy that an electron has to bring for the parts at rest, with no barrier or resonance calculated, and a negative one means that the step gives out energy. Single points in PySCF, in a triple-zeta basis with diffuse functions (quadruple zeta for CCSD(T)), on ωB97X-D3(BJ) structures, with a shared spin–orbit shift and, unless the value is vertical, zero-point energy. A member may never have been made. Each ion has the lowest form that any start reached. Other isomers weren't searched for, and may lie lower. The check that follows covers only the members that are marked as within it. On 16 measured thresholds of dissociative ionisation (of halomethanes, three hydrides and three carbonyls), ωB97M-V is off by a mean of 0.25 eV (2.1%), which passes the limit of 3% that was set beforehand, as do its trends."], "members": [{"member": "e⁻ + SiFBr → SiF⁺ + Br + 2 e⁻", "ωB97M-V": 11.09, "PBE0-D3(BJ)": 11.44, "r²SCAN-D4": 11.54, "B2GP-PLYP-D3(BJ)": 11.2, "CCSD(T)": 11.23}, {"member": "e⁻ + SiFClBr → SiFCl⁺ + Br + 2 e⁻", "ωB97M-V": 11.95, "PBE0-D3(BJ)": 12.2, "r²SCAN-D4": 12.22, "B2GP-PLYP-D3(BJ)": 12.06, "CCSD(T)": 12.09}, {"member": "e⁻ + SiFCl2Br → SiFCl2⁺ + Br + 2 e⁻", "ωB97M-V": 12.08, "PBE0-D3(BJ)": 12.21, "r²SCAN-D4": 12.23, "B2GP-PLYP-D3(BJ)": 12.11, "CCSD(T)": 12.16}], "agreement": {"margin": 0.05, "all methods": {"on_each_member's_sign": {"agree": 3, "disagree": 0}, "on_each_pair's_order": {"agree": 2, "disagree": 0, "too_close_to_tell": 1}}, "PBE0-D3(BJ) against ωB97M-V": {"on_each_member's_sign": {"agree": 3, "disagree": 0}, "on_each_pair's_order": {"agree": 2, "disagree": 0, "too_close_to_tell": 1}, "mean_difference": 0.243, "mean_absolute_difference_as_percent_of_the_mean_size": 2.1, "mean_absolute_difference_in_changes_between_members_as_percent_of_their_mean_size": 22.2}, "r²SCAN-D4 against ωB97M-V": {"on_each_member's_sign": {"agree": 3, "disagree": 0}, "on_each_pair's_order": {"agree": 2, "disagree": 0, "too_close_to_tell": 1}, "mean_difference": 0.29, "mean_absolute_difference_as_percent_of_the_mean_size": 2.5, "mean_absolute_difference_in_changes_between_members_as_percent_of_their_mean_size": 30.3}, "B2GP-PLYP-D3(BJ) against ωB97M-V": {"on_each_member's_sign": {"agree": 3, "disagree": 0}, "on_each_pair's_order": {"agree": 2, "disagree": 0, "too_close_to_tell": 1}, "mean_difference": 0.0833, "mean_absolute_difference_as_percent_of_the_mean_size": 0.7, "mean_absolute_difference_in_changes_between_members_as_percent_of_their_mean_size": 8.1}, "CCSD(T) against ωB97M-V": {"on_each_member's_sign": {"agree": 3, "disagree": 0}, "on_each_pair's_order": {"agree": 3, "disagree": 0}, "mean_difference": 0.12, "mean_absolute_difference_as_percent_of_the_mean_size": 1.0, "mean_absolute_difference_in_changes_between_members_as_percent_of_their_mean_size": 6.1}}}, {"quantity": "the threshold at 0 K of dissociative attachment, with the electron on what remains, in eV", "methods_and_checks": ["A threshold is the least energy that an electron has to bring for the parts at rest, with no barrier or resonance calculated, and a negative one means that the step gives out energy. Single points in PySCF, in a triple-zeta basis with diffuse functions (quadruple zeta for CCSD(T)), on ωB97X-D3(BJ) structures, with a shared spin–orbit shift and, unless the value is vertical, zero-point energy. A member may never have been made. Each ion has the lowest form that any start reached. Other isomers weren't searched for, and may lie lower. Thresholds of attachment aren't checked against measurements."], "members": [{"member": "e⁻ + SiFBr → SiF⁻ + Br", "ωB97M-V": 3.19, "PBE0-D3(BJ)": 2.96, "r²SCAN-D4": 2.95, "B2GP-PLYP-D3(BJ)": 3.1, "CCSD(T)": 3.04}, {"member": "e⁻ + SiFClBr → SiFCl⁻ + Br", "ωB97M-V": 1.16, "PBE0-D3(BJ)": 1.34, "r²SCAN-D4": 1.47, "B2GP-PLYP-D3(BJ)": 1.32, "CCSD(T)": 1.24}, {"member": "e⁻ + SiFCl2Br → SiFCl2⁻ + Br", "ωB97M-V": 1.11, "PBE0-D3(BJ)": 1.28, "r²SCAN-D4": 1.38, "B2GP-PLYP-D3(BJ)": 1.26, "CCSD(T)": 1.24}], "agreement": {"margin": 0.05, "all methods": {"on_each_member's_sign": {"agree": 3, "disagree": 0}, "on_each_pair's_order": {"agree": 2, "disagree": 0, "too_close_to_tell": 1}}, "PBE0-D3(BJ) against ωB97M-V": {"on_each_member's_sign": {"agree": 3, "disagree": 0}, "on_each_pair's_order": {"agree": 2, "disagree": 0, "too_close_to_tell": 1}, "mean_difference": 0.04, "mean_absolute_difference_as_percent_of_the_mean_size": 10.6, "mean_absolute_difference_in_changes_between_members_as_percent_of_their_mean_size": 19.7}, "r²SCAN-D4 against ωB97M-V": {"on_each_member's_sign": {"agree": 3, "disagree": 0}, "on_each_pair's_order": {"agree": 2, "disagree": 0, "too_close_to_tell": 1}, "mean_difference": 0.113, "mean_absolute_difference_as_percent_of_the_mean_size": 15.0, "mean_absolute_difference_in_changes_between_members_as_percent_of_their_mean_size": 26.4}, "B2GP-PLYP-D3(BJ) against ωB97M-V": {"on_each_member's_sign": {"agree": 3, "disagree": 0}, "on_each_pair's_order": {"agree": 2, "disagree": 0, "too_close_to_tell": 1}, "mean_difference": 0.0733, "mean_absolute_difference_as_percent_of_the_mean_size": 7.3, "mean_absolute_difference_in_changes_between_members_as_percent_of_their_mean_size": 12.0}, "CCSD(T) against ωB97M-V": {"on_each_member's_sign": {"agree": 3, "disagree": 0}, "on_each_pair's_order": {"agree": 2, "disagree": 0, "too_close_to_tell": 1}, "mean_difference": 0.02, "mean_absolute_difference_as_percent_of_the_mean_size": 6.6, "mean_absolute_difference_in_changes_between_members_as_percent_of_their_mean_size": 13.5}}}]}